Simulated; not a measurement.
{"formula": "Pt4SiB", "space_group": "C2/m", "property": "relaxed structure and formation energy", "method": {"name": "r²SCAN", "program": "our DFT code", "known_error": "On alloys and other crystals with few anions or none in our tests, it missed measured formation enthalpies by 0.05 eV per atom and volumes by 1.5% on average. Its competing phases and elements may have used any of our builds. Put on one zero, their energies agreed within 0.13 meV per atom in nine of ten, but about one magnetic run in fifty ended in another state."}, "notes": ["A learned potential took the relaxation's first steps, and DFT finished it. No distortion of lower symmetry was looked for, except any that an order of spins or orbitals brings, so the crystal may be unstable against one.", "The values with spin–orbit coupling rest on a further run, with no atom moved. All the others leave it out. In our tests on six compounds, our DFT code and VASP differed by 0.01 eV per atom on average in the coupling's effect on the formation energy.", "The hull is built from a list of measured and predicted phases of these elements, in the same method. Most of those were relaxed by a learned potential and then loosely by DFT, which in a few left the potential's cell as it was.", "In our tests the cohesive energies of 22 transition metals missed by 0.4 eV per atom on average, and a compound carries its elements' errors in proportion.", "The states at the Fermi level are averaged over about 0.1 eV.", "Our list of phases has no other structure of this formula, so none was compared."], "structure": {"cell": {"a": 5.548, "b": 5.54, "c": 5.562, "beta": 95.05}, "sites": [["Pt", "8j", 0.2291, 0.2513, 0.739], ["Si", "2a", 0, 0, 0], ["B", "2d", 0, 0.5, 0.5]], "relaxed_in": "r²SCAN", "before_relaxation": {"source": "a calculated one from the Alexandria database", "space_group": "C2/m", "cell": {"a": 5.59, "b": 5.586, "c": 5.612, "beta": 95.43}, "sites": [["Pt", "8j", 0.2277, 0.2513, 0.7384], ["Si", "2a", 0, 0, 0], ["B", "2d", 0, 0.5, 0.5]]}}, "values": {"formation_energy_eV_per_atom": -0.503, "energy_above_hull_meV_per_atom": 24, "cohesive_energy_eV_per_atom": 6.1, "band_gap_eV": 0.0, "states_at_fermi_level_per_eV_per_atom": 0.13, "unenhanced_sommerfeld_coefficient_mJ_per_K2_per_mol_of_atoms": 0.3, "density_g_per_cm3": 15.98, "volume_Å3_per_atom": 14.19, "magnetic_order": "none", "formation_energy_with_spin_orbit_eV_per_atom": -0.472, "band_gap_with_spin_orbit_eV": 0.0, "states_at_fermi_level_with_spin_orbit_per_eV_per_atom": 0.13, "dimensions_of_bonding": 3, "is_polar": false, "nearest_neighbours_Å": {"Pt–B": 2.23, "Pt–Si": 2.42}, "neighbours": {"Pt": "2 B at 2.23 and 2.51 Å, 2 Si at 2.42 and 2.45 Å and 6 Pt at 2.69 to 2.89 Å", "Si": "8 Pt (4 at 2.42 and 4 at 2.45 Å) [cube]", "B": "8 Pt (4 at 2.23 and 4 at 2.51 Å) [BPt₈ cube]"}, "shortest_distances_of_other_pairs_Å": {"Si–Si": 3.92}, "lowest_mixture_of_other_formulas": [{"formula": "Pt2B", "space_group": "Pnnm", "share_of_atoms": 0.5, "formation_energy_eV_per_atom": -0.285, "structure_is_by_analogy": true}, {"formula": "Pt2Si", "space_group": "I4/mmm", "share_of_atoms": 0.5, "formation_energy_eV_per_atom": -0.769, "structure_is_from": "the Materials Project"}], "energy_above_that_mixture_meV_per_atom": 24}, "notes_on_the_results": {"notes": ["The formation energy is relative to fcc Pt, diamond Si and α-rhombohedral B.", "The relaxed crystal is itself among the listed phases, one from Alexandria.", "No lower state came from starting with parallel spins."]}, "run_times": {"relaxation_and_ground_state": ["The learned potential PET-MAD, first guess at the structure, which DFT may not use (6 atoms): 19 s on 4 vCPUs (AMD EPYC).", "Our DFT code, r²SCAN single point, 5 runs (6 atoms): from 16 s (392 k-points, light settings) to 36 s (1,014 k-points) on 4 vCPUs (Intel Xeon), summing to 2.1 min.", "Our DFT code, r²SCAN relaxation, 2 runs (6 atoms, 6 steps): 10 s (1,014 k-points) and 22 s (500 k-points) on 16 vCPUs.", "Our DFT code, r²SCAN single point with band energies (6 atoms, 576 k-points, bands at 727 k-points): 18 s on 16 vCPUs (Intel Xeon).", "Our DFT code, r²SCAN single point with density of states (6 atoms, 256 k-points, 2,048-point k-mesh for the density of states): 13 s on 16 vCPUs (Intel Xeon).", "Our DFT code, r²SCAN+SOC single point with density of states (6 atoms, 256 k-points, 2,048-point k-mesh for the density of states): 38 s on 16 vCPUs (Intel Xeon).", "Together these used 36 vCPU-minutes."]}}